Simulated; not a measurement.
{"material": "Fm-3m Ag(100) on P4/nmm ZrS(001)", "family": "joints between two conductors", "design": {"substrate": "ZrS", "film": "Ag", "fit": 1}, "method": "One abrupt interface between two stoichiometric slabs in vacuum, at 0 K, with the film strained to the substrate. Indices are on the axes of each space group's standard setting. Each crystal was relaxed beforehand in r²SCAN+rVV10 in VASP. The learned potential PET-MAD ranked its faces and endings, and with D3 chose the arrangement, and but for magnetic metals and some other magnets set the film's thinning and inner displacements and each slab's far face, which DFT holds as they are. r²SCAN+rVV10 in our DFT code (PAW, 480 eV, dipole correction) relaxed up to 6 Å on each side of the interface, and the same atoms of each slab alone, for up to three pairs of endings. The values are those of the pair with the highest work of separation less the cost of its two cuts, which is the potential's less what the bare slabs gain in DFT.", "check_against_measurements": {"summary": "The works were compared with published values for 30 pairs. The 6 pairs of solid elements, whose values rest on estimated surface energies, were 0.27 J/m² off (root mean square), but the 24 of a metal on a carbide, nitride or boride, mostly measured as liquid drops and then raised by 28% (the median by which the solid metals' calculated surface energies exceed their liquids' measured surface tensions), were 1.3 J/m² too high on average, and their differences hardly beat predicting none (1.15 against 1.26 J/m²). The work functions of 41 faces, nearly all of elements, were 0.31 eV off, and 0.11 eV too low on average. Works between other compounds, and the distance, are unchecked. About a fifth of the library was added after this comparison: most of its magnets, ordered alloys and semimetals, every crystal of over 24 atoms, and those with Pr, Nd or a noble gas.", "properties": {"work of separation": {"bar": "missed, with an error in a change of 1.18 J/m², against a bar of 0.45 and 1.44 for predicting no change", "least_change_taken_as_resolved": "1.45 J/m²"}, "contact potential": {"bar": "missed, with an error in a change of 0.41 eV, against a bar of 0.30 and 0.82 for predicting no change", "least_change_taken_as_resolved": "0.45 eV"}}}, "warnings": ["Nothing tests how far the two crystals would react in time, or whether this interface could be grown. Other faces, endings or oxygen contents can give very different values."], "substrate": {"formula": "ZrS", "space_group": "P4/nmm", "lattice_lengths_A": [3.592, 3.592, 5.526], "face": "(001)", "cells_in_the_ending": 1, "outer_planes_before_relaxing": "S, Zr at 0.6 Å, Zr at 2.7 Å", "on_the_relaxed_bare_face": "each element's outermost atom lies at a depth of 0.0 Å for S and 0.7 Å for Zr", "bare_work_function_eV": 3.33}, "film": {"formula": "Ag", "space_group": "Fm-3m", "lattice_lengths_A": [4.083, 4.083, 4.083], "face": "(100)", "cells_in_the_ending": 1, "outer_planes_before_relaxing": "Ag, Ag at 2.0 Å", "note": "The lattice lengths are the unstrained crystal's, and the bare levels the strained film's.", "bare_work_function_eV": 4.32}, "fit": "8 cells of Ag(100) on 5 of ZrS(001), with [010] along [120], in 64.5 Å² and 108 atoms; the film is strained by −1.6% and −1.6% in the plane and +2.2% along its normal", "values": {"work_of_separation_J_per_m2": 0.98, "shortest_distance_across_A": 2.6, "contact_potential_eV": 0.99}, "standard_errors": {}, "definitions": {"work_of_separation_J_per_m2": "The energy to part the interface into two relaxed slabs, with the film still strained.", "shortest_distance_across_A": "The shortest distance between an atom of the substrate and one of the film.", "contact_potential_eV": "The film's work function less the substrate's, on the bare faces that join."}, "search": ["the learned potential PET-MAD, with D3's dispersion, relaxed 32 placings, and has a work of separation of 0.95 J/m² for this one", "ZrS ends, before relaxing and in one cell of its face, in S, Zr at 0.6 Å, Zr at 2.7 Å"], "other_endings": [], "bonding": "shortest distance across 2.60 Å (Ag–S, the film's atom first); contacts within 1.17 times their covalent radii and 0.7 Å of both atoms' shortest: Ag–S 7.8 per nm² at 2.60–2.91 Å, Ag–Zr 14.0 per nm² at 3.15–3.61 Å", "structure": {"cell_A": [[3.592, 7.184, 0.0], [-7.184, 3.592, 0.0], [0.0, 0.0, 40.96]], "symbols": "S Zr Zr S S Zr Zr S S Zr Zr S S Zr Zr S S Zr Zr S S Zr Zr S S Zr Zr S S Zr Zr S S Zr Zr S S Zr Zr S S Zr Zr S S Zr Zr S S Zr Zr S S Zr Zr S S Zr Zr S Ag Ag Ag Ag Ag Ag Ag Ag Ag Ag Ag Ag Ag Ag Ag Ag Ag Ag Ag Ag Ag Ag Ag Ag Ag Ag Ag Ag Ag Ag Ag Ag Ag Ag Ag Ag Ag Ag Ag Ag Ag Ag Ag Ag Ag Ag Ag Ag", "substrate_atoms": 60, "positions_from_the_learned_potential_A": [[-1.8, 3.58, 6.77], [-3.6, 5.38, 7.49], [-1.8, 3.58, 9.43], [-3.59, 5.38, 10.14], [-1.8, 3.59, 12.46], [-3.59, 5.39, 13.09], [-1.8, 3.59, 15.15], [-3.59, 5.39, 15.78], [-1.8, 3.59, 18.07], [-3.58, 5.39, 18.74], [-1.81, 3.58, 20.75], [-3.6, 5.38, 21.37], [-1.8, 7.17, 6.77], [-3.6, 8.97, 7.49], [-1.8, 7.17, 9.43], [-3.59, 8.97, 10.14], [-1.8, 7.18, 12.46], [-3.59, 8.98, 13.09], [-1.8, 7.18, 15.15], [-3.59, 8.98, 15.78], [-1.8, 7.19, 18.07], [-3.6, 8.99, 18.74], [-1.81, 7.18, 20.76], [-3.6, 8.99, 21.37], [-5.39, 3.58, 6.77], [-0.01, 1.79, 7.49], [-5.39, 3.58, 9.43], [0.0, 1.79, 10.14], [-5.39, 3.59, 12.46], [0.0, 1.8, 13.09], [-5.39, 3.59, 15.15], [0.0, 1.8, 15.78], [-5.39, 3.6, 18.09], [0.0, 1.81, 18.74], [-5.41, 3.6, 20.76], [-0.01, 1.81, 21.37], [1.79, 3.58, 6.77], [-0.01, 5.38, 7.49], [-5.39, 7.17, 9.43], [0.0, 5.38, 10.14], [1.8, 3.59, 12.46], [0.0, 5.39, 13.09], [1.8, 3.59, 15.15], [0.0, 5.39, 15.78], [-5.38, 7.18, 18.08], [0.0, 5.4, 18.68], [1.8, 3.6, 20.76], [-0.02, 5.39, 21.28], [1.79, 7.17, 6.77], [-0.01, 8.97, 7.49], [1.8, 7.17, 9.43], [0.0, 8.97, 10.14], [1.8, 7.18, 12.46], [0.0, 8.98, 13.09], [1.8, 7.18, 15.15], [0.0, 8.98, 15.78], [1.8, 7.2, 18.07], [0.0, 8.98, 18.73], [1.78, 7.2, 20.77], [-0.02, 8.99, 21.36], [-1.61, 6.32, 34.19], [-3.4, 7.21, 32.14], [-1.6, 6.32, 30.04], [-3.4, 7.22, 27.96], [-1.6, 6.32, 25.87], [-3.4, 7.22, 23.8], [-3.4, 2.72, 34.19], [-5.2, 3.62, 32.14], [-3.4, 2.72, 30.04], [-5.19, 3.62, 27.96], [-3.39, 2.72, 25.88], [-5.19, 3.62, 23.89], [-0.71, 3.62, 34.19], [-2.5, 4.52, 32.14], [-0.7, 3.62, 30.04], [-2.49, 4.52, 27.96], [-0.7, 3.63, 25.87], [-2.49, 4.51, 23.83], [1.99, 4.52, 34.19], [0.19, 5.42, 32.14], [1.99, 4.52, 30.04], [0.2, 5.42, 27.95], [1.99, 4.53, 25.86], [0.22, 5.41, 23.81], [1.09, 7.21, 34.19], [-0.71, 8.11, 32.14], [1.09, 7.21, 30.04], [-0.7, 8.11, 27.96], [1.09, 7.22, 25.86], [-0.74, 8.09, 23.82], [0.19, 0.93, 34.19], [-1.6, 1.82, 32.14], [0.2, 0.93, 30.04], [-1.6, 1.83, 27.96], [0.18, 0.93, 25.89], [-1.63, 1.85, 23.79], [-4.3, 5.42, 34.19], [1.09, 2.72, 32.14], [-4.29, 5.42, 30.04], [1.09, 2.73, 27.96], [-4.29, 5.43, 25.89], [1.11, 2.72, 23.83], [-2.5, 9.01, 34.19], [2.89, 6.31, 32.14], [-2.5, 9.01, 30.04], [2.89, 6.32, 27.96], [-2.51, 9.0, 25.88], [2.89, 6.37, 23.82]], "relaxed_positions_A": [[-1.8, 3.58, 6.77], [-3.6, 5.38, 7.49], [-1.8, 3.58, 9.43], [-3.59, 5.38, 10.14], [-1.8, 3.59, 12.46], [-3.59, 5.39, 13.09], [-1.8, 3.59, 15.15], [-3.59, 5.39, 15.78], [-1.8, 3.59, 18.04], [-3.58, 5.38, 18.57], [-1.79, 3.57, 20.7], [-3.6, 5.36, 21.24], [-1.8, 7.17, 6.77], [-3.6, 8.97, 7.49], [-1.8, 7.17, 9.43], [-3.59, 8.97, 10.14], [-1.8, 7.18, 12.46], [-3.59, 8.98, 13.09], [-1.8, 7.18, 15.15], [-3.59, 8.98, 15.78], [-1.8, 7.19, 18.05], [-3.6, 8.98, 18.58], [-1.81, 7.17, 20.7], [-3.59, 8.99, 21.25], [-5.39, 3.58, 6.77], [-0.01, 1.79, 7.49], [-5.39, 3.58, 9.43], [0.0, 1.79, 10.14], [-5.39, 3.59, 12.46], [0.0, 1.8, 13.09], [-5.39, 3.59, 15.15], [0.0, 1.8, 15.78], [-5.39, 3.59, 18.04], [-0.0, 1.8, 18.58], [-5.41, 3.59, 20.69], [0.01, 1.81, 21.25], [1.79, 3.58, 6.77], [-0.01, 5.38, 7.49], [-5.39, 7.17, 9.43], [0.0, 5.38, 10.14], [1.8, 3.59, 12.46], [0.0, 5.39, 13.09], [1.8, 3.59, 15.15], [0.0, 5.39, 15.78], [-5.38, 7.18, 18.05], [-0.0, 5.39, 18.54], [1.82, 3.61, 20.71], [-0.01, 5.38, 21.19], [1.79, 7.17, 6.77], [-0.01, 8.97, 7.49], [1.8, 7.17, 9.43], [0.0, 8.97, 10.14], [1.8, 7.18, 12.46], [0.0, 8.98, 13.09], [1.8, 7.18, 15.15], [0.0, 8.98, 15.78], [1.8, 7.19, 18.05], [-0.0, 8.97, 18.57], [1.78, 7.2, 20.72], [-0.03, 8.99, 21.24], [-1.59, 6.32, 34.13], [-3.39, 7.21, 32.08], [-1.59, 6.32, 29.98], [-3.38, 7.22, 27.91], [-1.59, 6.32, 25.82], [-3.39, 7.22, 23.73], [-3.39, 2.72, 34.13], [-5.18, 3.62, 32.08], [-3.38, 2.73, 29.98], [-5.18, 3.62, 27.91], [-3.37, 2.72, 25.85], [-5.17, 3.62, 23.84], [-0.69, 3.62, 34.13], [-2.49, 4.52, 32.08], [-0.69, 3.62, 29.98], [-2.48, 4.53, 27.91], [-0.69, 3.62, 25.83], [-2.45, 4.51, 23.76], [2.0, 4.52, 34.13], [0.21, 5.42, 32.08], [2.01, 4.52, 29.98], [0.21, 5.42, 27.89], [2.01, 4.52, 25.82], [0.25, 5.41, 23.78], [1.1, 7.21, 34.13], [-0.69, 8.11, 32.08], [1.11, 7.22, 29.98], [-0.68, 8.11, 27.9], [1.11, 7.22, 25.82], [-0.73, 8.06, 23.75], [0.2, 0.93, 34.13], [-1.59, 1.82, 32.08], [0.21, 0.93, 29.98], [-1.59, 1.83, 27.91], [0.2, 0.93, 25.85], [-1.62, 1.84, 23.72], [-4.29, 5.42, 34.13], [1.1, 2.72, 32.08], [-4.28, 5.42, 29.98], [1.1, 2.73, 27.91], [-4.28, 5.43, 25.85], [1.13, 2.73, 23.77], [-2.49, 9.01, 34.13], [2.9, 6.31, 32.08], [-2.48, 9.01, 29.98], [2.9, 6.31, 27.9], [-2.49, 9.0, 25.84], [2.89, 6.38, 23.75]], "largest_force_eV_per_A": 0.032}, "run_times": ["structure search with the learned potential PET-MAD and D3 (108 atoms): 101 s on 16 vCPUs (AMD EPYC).", "r²SCAN+rVV10 relaxation of a slab in our DFT code, 3 runs (48 to 108 atoms): 34 to 370 s each on 16 vCPUs (AMD EPYC, Intel Xeon).", "r²SCAN+rVV10 single point of a slab in our DFT code, 3 runs (48 to 108 atoms): 18 to 231 s each on 16 vCPUs (AMD EPYC, Intel Xeon)."]}